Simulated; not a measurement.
{"formula": "Cs2HAsO4·2H2O", "space_group": "P2_1/c", "property": "refractive index and optical absorption", "method": {"name": "r²SCAN by independent particles, moved to HSE06's gap, without excitons, local fields, phonons or spin–orbit coupling", "program": "dft", "known_error": "In our tests on 54 crystals with direct gaps over 1.2 eV, it missed the refractive index measured below the gap by 3% on average, while Abbe numbers were about a quarter too high, and absorption near the edge was often only half the measured."}, "notes": ["The onsets share the error of HSE06's gap. In our tests on 19 crystals other than halides to which it gave over 6 eV, HSE06 missed the measured gap, mostly an edge of absorption, by 0.65 eV on average, and was usually too narrow.", "The remaining notes are on the crystal's structure and ground state.", "The gap in r²SCAN is typically 20 to 30% too narrow, by our tests."], "structure": {"cell": {"a": 7.787, "b": 14.315, "c": 8.196, "beta": 118.1}, "sites": [["Cs", "4e", 0.2409, 0.2322, 0.2448], ["Cs", "4e", 0.2491, 0.5803, 0.7528], ["H", "4e", 0.1481, 0.0791, 0.454], ["H", "4e", 0.1829, 0.0264, 0.8792], ["H", "4e", 0.2758, 0.7359, 0.4866], ["H", "4e", 0.3212, 0.0287, 0.6223], ["H", "4e", 0.3544, 0.0772, 0.0488], ["As", "4e", 0.2463, 0.6405, 0.2398], ["O", "4e", 0.0744, 0.5763, 0.2558], ["O", "4e", 0.1481, 0.7174, 0.0647], ["O", "4e", 0.2167, 0.0831, 0.9562], ["O", "4e", 0.2856, 0.0861, 0.5472], ["O", "4e", 0.3672, 0.7058, 0.4452], ["O", "4e", 0.4247, 0.5768, 0.2355]], "relaxed_in": "r²SCAN", "starting_structure": "a measured one from the Crystallography Open Database"}, "values": {"refractive_index_at_long_wavelengths": 1.58, "electronic_permittivity": 2.49, "refractive_index_at_589_nm": 1.59, "refractive_index_at_589_nm_by_polarisation": {"at 6° from c": 1.58, "along b": 1.59, "nearly perpendicular to the bc plane": 1.6}, "birefringence_at_long_wavelengths": 0.021, "birefringence_at_589_nm": 0.022, "abbe_number": 62, "onset_of_direct_absorption_at_1_per_μm_eV": 6.66, "onset_above_band_gap_eV": 0.59, "onset_of_direct_absorption_at_10_per_μm_eV": 7.2, "direct_absorption_at_589_nm_per_μm": 0, "efficiency_of_an_ideal_solar_cell_0.5_μm_thick_by_direct_absorption_percent": 0.0}, "ground_state": {"method": "r²SCAN", "program": "dft", "energy_above_hull_meV_per_atom": 0, "magnetic_order": "none"}, "notes_on_the_results": {"notes": ["Every transition is moved up by 1.13 eV, which makes the least direct gap 6.08 eV, as in HSE06. That is also its band gap, to within 0.02 eV.", "The transition across r²SCAN's least direct gap, at Γ, is weak: its Kane energy 2|p|²/m is 0.07 eV, as a mean over polarisations. That is summed over the 2 transitions within about 0.03 eV of the lowest. The first transition at that point whose mean Kane energy is 1 eV or more lies 0.79 eV higher.", "Direct absorption that is under 1 per μm, but can still matter in a thick piece, begins at the least direct gap of 6.08 eV.", "Some polarisation reaches 1 per μm at 6.51 eV, and at 6.80 eV all of them do, a spread of 0.29 eV. The first polarisation lies at 4° from c and the last along b, 90° apart.", "Up to 13 eV, the mean ε₂, smoothed by 0.1 eV, has peaks of 1.7 at 8.3 eV, 1.9 at 9.9 eV and 2.4 at 12.6 eV."]}, "run_times": {"this_property": ["HSE06 single point with band energies (56 atoms, 10 k-points, bands at 7 k-points): 44 s on 32 vCPUs (AMD EPYC).", "r²SCAN single point with independent-particle optics (56 atoms, 24 k-points, 318 bands, k·p interpolation between the k-points): 72 s on 16 vCPUs (AMD EPYC).", "r²SCAN single point with independent-particle optics (56 atoms, 24 k-points, 1 k-point for the optics, 106 empty bands): 31 s on 16 vCPUs (AMD EPYC).", "Together these used 51 vCPU-minutes."]}}